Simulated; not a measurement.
{"formula": "WB2", "space_group": "P6_3/mmc", "property": "dilute substitutional solute", "of": {"solute": "Cu"}, "method": {"name": "r²SCAN supercell, relaxed in a fixed cell and corrected for its strain", "program": "dft", "known_error": "In pure non-magnetic metals, plain r²SCAN missed 22 measured heats of solution by 0.13 eV on average and up to 0.5, 32 changes of volume by 0.6 Å³ and up to 3.8, with transition metals' the worst, and 18 bindings with a vacancy by 0.07 eV and up to 0.2, and all three heats at saturation were 0.3 to 0.7 eV too high; no compound was checked."}, "notes": ["One atom of Cu took the place of one of W or B in a supercell of 108 atoms that repeats every 9.0 Å, and the atoms were relaxed in the fixed cell. Each of four unlike sites was calculated.", "An element's sites are numbered in the order in which the structure lists them.", "The values leave out spin–orbit coupling.", "The remaining notes are on the crystal's structure and ground state.", "A real form can lie above another if it is made at high pressure or temperature. DFT can also misrank two forms, as r²SCAN puts rutile above anatase, and hcp Co above bcc."], "values": {"replaces": "W", "heat_of_solution_from_its_element_eV": 1.16, "chemical_potential_of_the_replaced_atom_for_that_heat_from_its_element_eV": -0.51, "heat_of_solution_at_saturation_eV": 1.16, "change_of_volume_Å3_per_solute_atom": -0.6}, "structure": {"cell": {"a": 3.01, "c": 13.971}, "sites": [["W", "4f", "1/3", "2/3", 0.6354], ["B", "2b", 0, 0, 0.25], ["B", "2c", "1/3", "2/3", 0.25], ["B", "4f", "1/3", "2/3", 0.0232]], "relaxed_in": "r²SCAN", "starting_structure": "a measured one from the Crystallography Open Database"}, "ground_state": {"method": "r²SCAN", "program": "dft", "energy_above_hull_meV_per_atom": 34, "magnetic_order": "none"}, "notes_on_the_results": {"notes": ["Its heat of solution on W is 1.16 eV, counted from fcc Cu (space group Fm-3m). That is for the growth of the host that favours the solute most, with a chemical potential, counted from the element at 0 K, of −0.51 eV for W, in equilibrium with solid WB₃ (structure by analogy) and solid WB from the Materials Project. The heat would be 2.23 eV on B3, 2.26 eV on B2 and 2.41 eV on B1, in the growth that favours each. None of the compounds of Cu that were calculated would form first in that growth, so the heat at saturation is the same. The higher the heat at saturation, the less dissolves.", "With the Cu on W, relaxing moves the nearest atoms: 10 B by between 0.05 Å inwards and 0.09 Å outwards. The Cu ends 0.33 Å off the site, and as nearest neighbours has 10 B at 1.98 to 2.58 Å. By the cell's stress and the host's bulk modulus, each atom of Cu would shrink the crystal by 0.6 Å³, or 7% of a mean atom's volume. The Cu has next to no moment.", "On B3 the Cu would change the volume by +6.5 Å³, and has 3 B at 1.99 Å and 1 W at 2.36 Å. On B2 it would change the volume by +8.3 Å³, and has 3 B at 1.86 Å. On B1 it would change the volume by +8.4 Å³, and has 3 B at 1.87 Å.", "No site between the atoms was calculated. Each cell was relaxed again after the Cu had been pushed 0.3 Å off its place, so that no symmetry could hold it. That gained no more than 0.02 eV. A lower form may still have been missed. Zero-point motion and the entropy of vibrations are left out.", "The remaining notes are on the crystal's structure and ground state.", "The crystal lies 34 meV per atom above another structure of this formula, one from our own calculations in space group P6_3/mmc too but with its atoms arranged differently."]}, "run_times": {"this_property": ["Choice of a supercell: 2 s on 16 vCPUs (AMD EPYC).", "r²SCAN single point (12 atoms, 2,205 k-points): 9 s on 16 vCPUs (AMD EPYC).", "r²SCAN single point, 10 runs: from 7 s (12 atoms, 2,205 k-points) to 2.3 min (108 atoms, 245 k-points) on 16 vCPUs (AMD EPYC), summing to 11 min.", "r²SCAN relaxation in a fixed cell, 12 runs (108 atoms, 18 k-points): from 30 s (4 steps) to 97 s (6 steps) on 16 vCPUs (AMD EPYC), summing to 11 min.", "Together these used 5.8 vCPU-hours.", "Its runs, timed or not, include those on the perfect crystal, but not any shared ones behind its elements' energies and its competing phases."]}}